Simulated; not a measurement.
{"formula": "LaRu4P4", "space_group": "P4/mmm", "property": "Mössbauer parameters", "of": {"nucleus": "99Ru"}, "method": {"name": "r²SCAN", "program": "dft", "known_error": "In our tests its isomer shifts missed 11 measured ones by 0.06 mm/s on average, of a range of 1.9."}, "notes": ["The parameters are for atoms at rest. Velocities are for the γ ray of 89.4 keV. The coupling is eQVzz, for the excited level's tabulated quadrupole moment Q of +231 mb (Stone, IAEA, INDC(NDS)-0833, 2021).", "The isomer shift is against Ru metal, from the density at the nucleus by a straight line that is fitted to the measured shifts of 11 sites. Four of those are complex ions, which we calculated in salts of our own choice. We haven't compared this nucleus's calculated couplings with measured ones."], "structure": {"cell": {"a": 4.018, "c": 9.989}, "sites": [["La", "1a", 0, 0, 0], ["Ru", "4i", 0, 0.5, 0.2743], ["P", "2g", 0, 0, 0.3877], ["P", "2h", 0.5, 0.5, 0.1641]], "relaxed_in": "r²SCAN", "starting_structure": "a calculated one from the Open Quantum Materials Database"}, "values": {"sites": {"Ru": {"isomer_shift_mm_per_s": -0.39, "quadrupole_coupling_mm_per_s": 0.48, "Vzz_1e21_V_per_m2": 6.21, "asymmetry": 0.32, "Vzz_axis": "along c"}}}, "ground_state": {"method": "r²SCAN", "program": "dft", "energy_above_hull_meV_per_atom": 55, "magnetic_order": "none"}, "notes_on_the_results": {"notes": ["By Löwdin's projections, Ru's d orbitals hold 7.50 electrons, and dxy + dx²−y² − (dxz + dyz)/2 − dz² is −0.23, with z along the axis of Vzz. These counts move charge from anions to cations, so they compare only between sites with like neighbours, and to about 0.03 electron. A positive imbalance makes Vzz more positive, but uneven p orbitals, which aren't counted, often outweigh it."]}, "run_times": {"this_property": ["r²SCAN single point with electric field gradients (9 atoms, 2,400 k-points): 9 s on 16 vCPUs (AMD EPYC).", "r²SCAN single point with electric field gradients (9 atoms, 1,152 k-points): 23 s on 4 vCPUs (AMD EPYC).", "r²SCAN single point (9 atoms, 576 k-points): 19 s on 4 vCPUs (AMD EPYC).", "Together these used 5.2 vCPU-minutes."]}}